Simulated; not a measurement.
{"formula": "Ca4Pt3Bi8", "space_group": "P-4m2", "property": "orbital make-up of the electronic states", "method": {"name": "r²SCAN+rVV10, with Löwdin's projections of the states", "program": "our DFT code", "known_error": "In our tests on 61 crystals, our DFT code and VASP agreed within 0.05 eV on a centre and 1 point on a share nine times in ten, but another choice of orbitals often changes a share by 10 to 60% of itself, and typically moves a centre by 0.1 eV, or by 0.3 for an early metal's d and 0.7 for a metal's p."}, "notes": ["Our DFT code projects the states on free atoms' orbitals, made orthogonal by Löwdin's method, and our own script averages over energy, so counts and shares are approximate.", "A shell's centre is the mean energy of the middle 80% of its filled states, over all its element's atoms, and its marks are the means around their 10% and 90% points. Its count includes its share of the bonds, so a formally empty shell has one too.", "Energies are from the Fermi level, and states are counted down to −12 eV, or −17 for Bi 6s and Bi 6p. A shell may have gaps between its marks, so its centre is a mean and needn't be a level. Weight in a distant band can pull a mark far out, and the centre too.", "Densities of states are of both spins, and are converged to about 5%, except beside narrow peaks and in dips. Those at the Fermi level are averaged over about 0.1 eV, so beside a steep edge they take in its tail.", "The rest of the states lies in shells that aren't named, such as most elements' outer s, or in no orbital, as between the atoms. Most metals' empty p shells aren't projected on, so their neighbours' counts and shares take in part of that weight.", "The empty d shell of Ca is projected on for the shares, and not for the counts.", "The d shell of Ca is wide enough to take in part of the neighbours' states, so its weight at the Fermi level can be too high.", "These states are calculated without spin–orbit coupling, which would split Bi 6p and Pt 5d."], "values": {"filled_shells": {"Pt 5d": {"electrons_per_atom": 9.2, "centre_eV": -3.33, "lower_mark_eV": -4.6, "upper_mark_eV": -1.6}, "Bi 6s": {"electrons_per_atom": 1.9, "centre_eV": -11.01, "lower_mark_eV": -12.2, "upper_mark_eV": -6.2}, "Bi 6p": {"electrons_per_atom": 3.6, "centre_eV": -2.66, "lower_mark_eV": -5.4, "upper_mark_eV": -0.5}}, "states_at_the_fermi_level_per_eV_per_atom": 0.51, "mean_states_per_eV_per_atom_in_ranges_from_the_fermi_level": {"−1.5 to 0 eV": 0.58, "−0.3 to 0 eV": 0.5, "0 to 0.3 eV": 0.53, "0 to 1.5 eV": 0.45}, "shares_at_the_fermi_level_percent": {"Bi 6p": 61, "Ca 3d": 18, "Pt 5d": 14, "Bi 6s": 2, "the rest": 6}, "states_at_the_fermi_level_per_eV_per_atom_of_its_element": {"Ca 3d": 0.33, "Pt 5d": 0.35, "Bi 6s": 0.022, "Bi 6p": 0.57}}, "structure": {"cell": {"a": 4.646, "c": 18.844}, "sites": [["Ca", "2g", 0, 0.5, 0.1153], ["Ca", "2g", 0, 0.5, 0.6118], ["Pt", "1a", 0, 0, 0], ["Pt", "1b", 0.5, 0.5, 0], ["Pt", "1c", 0.5, 0.5, 0.5], ["Bi", "2e", 0, 0, 0.2532], ["Bi", "2f", 0.5, 0.5, 0.2503], ["Bi", "2g", 0, 0.5, 0.4248], ["Bi", "2g", 0, 0.5, 0.9172]], "relaxed_in": "r²SCAN+rVV10", "starting_structure": "a calculated one from the Alexandria database"}, "ground_state": {"method": "r²SCAN+rVV10", "program": "our DFT code", "energy_above_hull_meV_per_atom": 71, "magnetic_order": "none"}, "notes_on_the_results": {"notes": ["Within 1.5 eV of the Fermi level the density of states, per eV and atom and averaged over about 0.1 eV, is highest (0.68) at −1.10 eV. Within 1.5 eV of the Fermi level it is lowest (0.26) at the upper end of that range."]}, "run_times": {"this_property": ["Our DFT code, r²SCAN+rVV10 single point with density of states, 2 runs (15 atoms, 192 k-points, 784-point k-mesh for the density of states): 79 to 86 s each on 16 vCPUs (AMD EPYC).", "Of these, the runs added for the analysis of the shells (methods run: r²SCAN+rVV10) used 21 vCPU-minutes.", "Of these, the runs added for the analysis of the Fermi level (methods run: r²SCAN+rVV10) used 23 vCPU-minutes.", "A calculation may also rest on runs that weren't added for it."]}}